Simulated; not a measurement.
{"step": "Zr(CH3)CpCl2* → ZrCpCl2* + CH3*", "abbreviations": {"Cp": "cyclopentadienyl, C5H5"}, "face": "D0₂₃-ZrAl₃(110)", "about": "Part of a network of reactions for the thermal atomic layer deposition of ZrAl3 on itself. The slab was cut from the crystal at rev-vdW-DF2's lattice (a = 4.007, c = 17.296 Å), and is 8.6 Å thick, with its lowest 57% of atoms held and Al outermost. In rev-vdW-DF2 it had the lowest surface energy of 26 endings of 5 low-index faces that aren't polar, each in its smallest cell, at chemical potentials midway between those of the film's equilibria with its two neighbouring solids. In rev-vdW-DF2's tests of this slab with Cl, CO and an adatom, a finer k-mesh than the energies' moved an energy of adsorption by up to 0.03 eV (1.9%), a wider cell (where the site was the same) by 0.01 eV (0.7%), and more held layers by 0.05 eV (3.6%), where the percentages are of those energies' mean size. The film is taken to be this form of the crystal, though it may grow in another, or be amorphous.", "method": "Plane-wave PAW DFT in our DFT code. rev-vdW-DF2 made the structures and vibrations, from starts that learned potentials proposed, and r²SCAN+rVV10, optB88-vdW and RPBE are single points on those structures. optB88-vdW is close kin to rev-vdW-DF2, so their agreement shows little, and RPBE has no dispersion, so it binds large fragments too weakly. A star marks what is adsorbed. Each fragment is alone in its cell on a clean face, where a film that grows is crowded and rough. Energies are electronic, with no zero-point energy unless they say so. The slab is Al66Zr18, with its lowest 48 atoms held, in a cell of 1.47 nm² by 27.5 Å, with a dipole correction. Its k-mesh is 2×2 shifted for structures and 3×3 shifted for energies, which are extrapolated from a Gaussian smearing of 0.2 eV. Each energy had a search for lower electronic states. rev-vdW-DF2's also tested for a magnet, and the other methods have spin only where it found one. Wavenumbers are with the slab held still, so by the reduced mass the stretch of a bond to one of its atoms is too low, by up to about half where that atom is much the lighter. Reactants and products are each at their lowest found, and apart, from runs that aren't among those timed here. Atoms count as bonded within 1.22 times the sum of their covalent radii plus 0.1 Å, and hollows of different stacking aren't told apart.", "search": "The learned potential PET-MAD began 18 scans and 40 guesses with the bonds half made, and refined the lowest, which it also tried at 24 other places. Another learned potential climbed from 32 copies of the lowest tops. DFT tried 3 of the lowest paths, and a lower one may exist. Moves between sites and conformers are taken to be faster than the step. One calculator jumped between all these structures, which is the likely cause of any warning on its trajectory's energy.", "known_errors": ["Against 15 barriers of small molecules on Ru, Rh, Ir and NiAl, derived from measurements (three are those of functionals that match molecular beams, one of them RPBE), the mean absolute error was 0.41 eV (46% of the mean size) in rev-vdW-DF2, 0.50 (55%) in r²SCAN+rVV10, 0.35 (39%) in optB88-vdW and 0.16 (18%) in RPBE. On average rev-vdW-DF2 put the 7 from the gas 0.56 eV (77%) too low, the 5 splittings on the surface 0.29 eV (31%) too low and the 3 recombinations 0.28 eV (22%) too high. In rev-vdW-DF2, 29 differences between them of over 0.2 eV (0.87 on average) were 58% off, and 86% had the right sign. So rev-vdW-DF2 missed our pass mark (0.2 eV and 25%, with differences under 50% off and 85% right in sign). RPBE met it. Trends between faces are barely tested. No measured case had a halogen, a precursor or a large ligand, or was on Mo or a silicide.", "In all 26 whole reactions that were checked against tabulated enthalpies (of metal halides, carbonyls and RuO₄), all four methods put the way from the gaseous precursor to the film too far uphill, by a mean 1.6 to 1.9 eV a molecule (47% to 57% of the mean size). Their spread doesn't show this error, and how it's shared among the steps is unknown.", "A random 162 steps were searched again on PET-MAD alone, about three times as hard and from another seed. In rev-vdW-DF2 its top was over 0.1 eV lower (about 14% of a typical barrier) in 24, and that much higher in 11. Only 10 of the lower ones were converged saddles that lead to the products, and those were at most 0.5 eV lower.", "As a test of the program alone, VASP made r²SCAN+rVV10 single points on the same structures for 1099 steps of smaller fragments without spin. Its barriers differed from our DFT code's by a mean 0.004 eV (0.6% of their mean size), and by at most 0.03."], "outcome": "The top is a saddle that was converged on DFT's forces, with a negative curvature along its mode. DFT relaxations from its two sides gave the structures before and after it. Those could stop at 0.05 eV/Å, so either may be a shelf and no true minimum.", "top_above_the_reactants_eV": {"rev-vdW-DF2": 0.05, "r²SCAN+rVV10": 0.07, "optB88-vdW": 0.04, "RPBE": 0.0, "range": "0.07 eV, of values near zero (0.03 eV without RPBE)"}, "reaction_energy_eV": {"rev-vdW-DF2": -0.49, "r²SCAN+rVV10": -0.46, "optB88-vdW": -0.49, "RPBE": -0.73, "range": "0.27 eV, 50% of their mean size (0.03 eV without RPBE)", "signs": "agree"}, "rates": {"about": "By transition-state theory, at kT/h over the highest in free energy of the top and the two sides, with no tunnelling, diffusion or count of equivalent paths. Where two fragments meet, a constant is per site, and is to be multiplied by both coverages. The adsorbate's atoms vibrate harmonically on a rigid slab, with imaginary modes and those under 50 cm⁻¹ raised to that, which understates the entropy of what is loosely bound.", "°C": [200, 300, 400], "forward": {"rev-vdW-DF2_zero_point_change_to_the_top_eV": -0.01, "rev-vdW-DF2_prefactor_over_the_top_at_300_°C_per_s": "5.0e+12", "log10_rate_constant_per_s": {"rev-vdW-DF2": [12.2, 12.3, 12.4], "r²SCAN+rVV10": [12.0, 12.1, 12.2], "optB88-vdW": [12.4, 12.4, 12.5], "RPBE": [12.8, 12.8, 12.8], "range": [0.8, 0.7, 0.6], "range_without_RPBE": [0.4, 0.3, 0.3]}}, "backward": {"rev-vdW-DF2_zero_point_change_to_the_top_eV": 0.01, "rev-vdW-DF2_prefactor_over_the_top_at_300_°C_per_s": "4.9e+11", "log10_rate_constant_per_s": {"rev-vdW-DF2": [5.8, 6.8, 7.5], "r²SCAN+rVV10": [5.9, 6.9, 7.6], "optB88-vdW": [6.0, 7.0, 7.7], "RPBE": [3.7, 5.1, 6.1], "range": [2.3, 1.9, 1.6], "range_without_RPBE": [0.2, 0.2, 0.2]}}}, "in_rev-vdW-DF2": {"apart": {"Zr(CH3)CpCl2*": "Zr to 4 Al and 1 Zr; C to 1 Al; Cl to 1 Al (×2)", "ZrCpCl2*": "Zr to 5 Al; Cl to 1 Al (×2)", "CH3*": "C to 1 Al"}, "along_the_path": {"before": {"eV_against_the_top_on_the_structures_mesh": -0.05, "parting_Zr1–C2_Å": 2.74, "bonded": "Zr to 4 Al and 1 Zr; C to 1 Al; Cl to 1 Al (×2)"}, "top": {"eV_against_the_top_on_the_structures_mesh": 0.0, "parting_Zr1–C2_Å": 3.31, "bonded": "Zr to 4 Al and 1 Zr; C to 1 Al; Cl to 1 Al (×2)"}, "after": {"eV_against_the_top_on_the_structures_mesh": -0.03, "parting_Zr1–C2_Å": 3.77, "bonded": "Zr to 4 Al and 1 Zr; C to 1 Al; Cl to 1 Al (×2)"}}, "at_the_top": {"bonds_to_the_slab_Å": {"Zr1–Al(s)": [3.1, 3.11, 3.3, 3.31], "Zr1–Zr(s)": [3.23], "C2–Al(s)": [2.06], "Cl16–Al(s)": [2.4], "Cl17–Al(s)": [2.35]}, "own_bonds_Å": {"Zr1–C6": 2.54, "Zr1–C8": 2.54, "C6–C8": 1.42, "Zr1–C10": 2.53, "C8–C10": 1.42, "Zr1–C12": 2.55, "C10–C12": 1.42, "Zr1–C14": 2.56, "C6–C14": 1.43, "C12–C14": 1.41, "Zr1–Cl16": 2.59, "Zr1–Cl17": 2.59}, "bader_charge_e": -1.12, "bader_charges_e": {"Zr1": 1.6, "C2": -0.67, "C6": -0.17, "C8": -0.12, "C10": -0.15, "C12": -0.14, "C14": -0.16, "Cl16": -0.78, "Cl17": -0.79}, "work_function_eV": {"clean": 4.21, "with_it": 3.91}, "d_band_centre_of_the_bonded_atoms_when_clean_eV": 1.24, "largest_move_of_a_slab_atom_Å": 0.22, "wavenumbers_cm-1": "57i 36 42 61 67 88 111 128 147 150 193 204 229 247 264 277 292 319 409 586 591 594 633 781 793 799 828 829 883 895 998 1010 1051 1054 1124 1143 1244 1354 1366 1387 1397 1420 1429 2920 2999 3046 3100 3121 3138 3163 3178", "structure_Å": "Zr1 0.00 0.00 1.77; C2 -1.39 2.99 2.14; H3 -1.34 2.29 2.99; H4 -0.82 3.90 2.41; H5 -2.45 3.25 2.02; C6 2.25 -0.30 2.92; H7 2.97 -1.03 2.55; C8 1.26 -0.53 3.92; H9 1.05 -1.48 4.40; C10 0.56 0.68 4.14; H11 -0.26 0.83 4.84; C12 1.14 1.68 3.31; H13 0.86 2.72 3.26; C14 2.18 1.08 2.56; H15 2.82 1.60 1.86; Cl16 -2.50 -0.09 2.43; Cl17 -0.16 -2.56 2.12; Zr(s) -0.39 0.00 -1.43; Al(s) -0.95 2.49 0.19; Al(s) -2.82 0.36 0.08; Al(s) 2.24 -0.59 -0.30; Al(s) 0.19 -2.64 -0.20"}}, "run_times": ["a search for a fragment's poses with the learned potential PET-MAD (101 atoms): 1,360 s on 16 vCPUs (Intel Xeon).", "a search for a step's saddles with the learned potential PET-MAD (101 atoms): 1,769 s on 16 vCPUs (Intel Xeon).", "rev-vdW-DF2 search for a saddle and its ends in our DFT code, with the learned potential PET-MAD choosing the steps (101 atoms): 1,547 s on 16 vCPUs (Intel Xeon).", "rev-vdW-DF2 relaxation of a slab in our DFT code (84 atoms): 34 s on 16 vCPUs (Intel Xeon).", "rev-vdW-DF2 single point on a slab in our DFT code, with a search for lower electronic states, 3 runs (84 to 101 atoms): 20 to 343 s each on 16 vCPUs (AMD EPYC).", "r²SCAN+rVV10 single point on a slab in our DFT code, with a search for lower electronic states, 2 runs (84 to 101 atoms): 112 to 158 s each on 16 vCPUs (AMD EPYC).", "optB88-vdW single point on a slab in our DFT code, with a search for lower electronic states, 2 runs (84 to 101 atoms): 71 to 121 s each on 16 vCPUs (AMD EPYC, Intel Xeon).", "RPBE single point on a slab in our DFT code, with a search for lower electronic states, 2 runs (84 to 101 atoms): 30 to 88 s each on 16 vCPUs (AMD EPYC, Intel Xeon).", "searches for saddles and their ends with a learned potential, and not DFT (101 atoms): 29 s on one shared H100.", "rev-vdW-DF2 force constants of an adsorbate by finite differences in our DFT code, 3 runs (101 atoms): 578 to 882 s each on 16 vCPUs (AMD EPYC, Intel Xeon)."]}